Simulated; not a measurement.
{"formula": "Y2RhSn", "space_group": "P2_1/m", "property": "Mössbauer parameters", "of": {"nucleus": "119Sn"}, "method": {"name": "r²SCAN", "program": "dft", "known_error": "In our tests its isomer shifts missed 27 measured ones by 0.12 mm/s on average, and its splittings were typically a quarter off, and too large for tin(II)."}, "notes": ["The parameters are for atoms at rest. Velocities are for the γ ray of 23.87 keV. The splitting has the sign of eQVzz, for the excited level's tabulated quadrupole moment Q of −132 mb (Stone, IAEA, INDC(NDS)-0833, 2021).", "The isomer shift is against CaSnO₃ or SnO₂, from the density at the nucleus by a straight line that is fitted to the measured shifts of 27 sites. How well it ranks similar crystals hasn't been tested.", "Spin–orbit coupling is left out, which can move the gradients at and beside Sn. In our tests it moved some heavy elements' by next to nothing, and Bi's in Bi₂Se₃ by over half."], "structure": {"cell": {"a": 6.247, "b": 3.902, "c": 8.704, "beta": 110.13}, "sites": [["Y", "2e", 0.1747, 0.25, 0.3923], ["Y", "2e", 0.7456, 0.25, 0.9555], ["Rh", "2e", 0.1175, 0.25, 0.7959], ["Sn", "2e", 0.6278, 0.25, 0.2952]], "relaxed_in": "r²SCAN", "starting_structure": "a calculated one from the Alexandria database"}, "values": {"sites": {"Sn": {"isomer_shift_mm_per_s": 1.87, "quadrupole_splitting_mm_per_s": -1.27, "Vzz_1e21_V_per_m2": 15.2, "asymmetry": 0.16, "Vzz_axis": "along b"}}}, "ground_state": {"method": "r²SCAN", "program": "dft", "energy_above_hull_meV_per_atom": 40, "magnetic_order": "none"}, "notes_on_the_results": {"notes": ["By Löwdin's projections, Sn's valence shell holds 1.41 s and 3.18 p electrons, of which the p orbital along the axis of Vzz holds 0.93 electrons, and the two across it 1.13 each on average. These counts move charge from anions to cations, so they compare only between sites with like neighbours, and to about 0.03 electron. In our tests such counts followed large changes of a gradient, but not always those of about 10%. In a few test crystals an s electron was worth about +3.6 mm/s of shift, and a p electron −0.4."]}, "run_times": {"this_property": ["r²SCAN single point with electric field gradients, 2 runs (8 atoms): 17 s (968 k-points) and 35 s (1,960 k-points) on 16 vCPUs.", "r²SCAN single point (8 atoms, 432 k-points): 11 s on 16 vCPUs (AMD EPYC).", "Together these used 17 vCPU-minutes."]}}